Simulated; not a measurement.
{"formula": "NaSr2CeS4", "space_group": "P2/m", "property": "refractive index and optical absorption", "method": {"name": "r²SCAN+rVV10 by independent particles, moved to HSE06's gap, without excitons, local fields, phonons or spin–orbit coupling", "program": "dft", "known_error": "We have no test on magnets, and in our tests on 54 other crystals with direct gaps over 1.2 eV, it missed the refractive index measured below the gap by 3% on average."}, "notes": ["Spin–orbit coupling, which is left out, splits a partly filled f shell, and may change the gap and this spectrum markedly.", "The onsets share the error of HSE06's gap. We have no test on such magnets, and in our tests on 44 magnetic insulators of 3d metals HSE06 missed the measured gap by 0.7 eV on average.", "The remaining notes are on the crystal's structure and ground state.", "r²SCAN leaves the 4f electron of trivalent Ce at the Fermi level, which can make an insulator a metal. A partly filled 4f shell has several states in r²SCAN, and a calculation can end in one that is up to 0.1 eV per atom above the lowest.", "Beside the open 4f shell of trivalent Ce, Eu or Yb, the gap in r²SCAN+rVV10 usually opens at the 4f levels, and was 4 to 8 times too narrow in our tests on five oxides.", "r²SCAN+rVV10 can choose the wrong magnetic order, or give one to a crystal that really has none."], "caution": "Some of these results are doubtful; see the notes after them.", "structure": {"cell": {"a": 7.176, "b": 4.208, "c": 7.204, "beta": 108.84}, "sites": [["Na", "1a", 0, 0, 0], ["Sr", "1f", 0, 0.5, 0.5], ["Sr", "1g", 0.5, 0, 0.5], ["Ce", "1e", 0.5, 0.5, 0], ["S", "2m", 0.2575, 0, 0.7617], ["S", "2n", 0.2582, 0.5, 0.244]], "relaxed_in": "r²SCAN+rVV10", "starting_structure": "a calculated one from the Alexandria database"}, "values": {"refractive_index_at_long_wavelengths": 2.02, "electronic_permittivity": 4.1, "refractive_index_at_589_nm": 2.08, "refractive_index_at_589_nm_by_polarisation": {"at 43° from a": 2.05, "along b": 2.07, "at 24° from c": 2.12}, "birefringence_at_long_wavelengths": 0.061, "birefringence_at_589_nm": 0.07, "abbe_number": null, "onset_of_direct_absorption_at_1_per_μm_eV": 4.38, "onset_above_band_gap_eV": 1.74, "onset_of_direct_absorption_at_10_per_μm_eV": 5.15, "direct_absorption_at_589_nm_per_μm": 0, "efficiency_of_an_ideal_solar_cell_0.5_μm_thick_by_direct_absorption_percent": 2.1}, "ground_state": {"method": "r²SCAN+rVV10", "program": "dft", "energy_above_hull_meV_per_atom": 30, "magnetic_order": "antiferromagnetic", "kind_of_order_is_decided_in_this_method": false}, "notes_on_the_results": {"notes": ["Every transition is moved up by 2.07 eV, which makes the least direct gap 2.64 eV, as in HSE06. That is also its band gap.", "The transition across r²SCAN+rVV10's least direct gap is forbidden or nearly so: its Kane energy 2|p|²/m is under 0.01 eV. The first transition at that point whose mean Kane energy is 1 eV or more lies 2.47 eV higher.", "Direct absorption that is under 1 per μm, but can still matter in a thick piece, begins at the least direct gap of 2.64 eV.", "Some polarisation reaches 1 per μm at 3.16 eV, and each has done so by 4.47 eV. But they don't all reach it at once until 4.83 eV.", "Up to 10 eV, the mean ε₂, smoothed by 0.1 eV, has a peak of 7.1 at 8.7 eV.", "The mean index rises by 0.0426 from 656 to 486 nm, for an Abbe number of 25.3, which doesn't count, since the crystal absorbs at or near those wavelengths.", "Sunlight (AM1.5G) offers 4.6 mA/cm² above the band gap of 2.64 eV, of which a film 500 nm thick on a mirror, with no reflection at its front, absorbs 1.0. With only the radiative loss of a perfect absorber with that gap, a film's efficiency would be 2.1%. That is as uncertain as the absorption near the edge.", "The shift exceeds the gap that it corrects, so the strength of the absorption near the edge is uncertain. Where that absorption is strong, the index is uncertain too, even at long wavelengths. In a magnet one shift for all transitions is crude, and those within an ion's own shell, which colour many such crystals, are missing. r²SCAN+rVV10 misplaces the f levels of Ce, so the transitions from or to them are unreliable.", "The remaining notes are on the crystal's structure and ground state.", "The magnetic order is undecided, since the states that were compared may fill their orbitals differently."]}, "run_times": {"this_property": ["HSE06 single point with band energies (16 atoms, 20 k-points, bands at 6 k-points, spin-polarised): 9.5 min on 16 vCPUs (Intel Xeon).", "r²SCAN+rVV10 single point with independent-particle optics, 2 runs (16 atoms, 120 k-points, spin-polarised): 72 s (1 k-point for the optics, 69 empty bands) and 20 min (119 empty bands, k·p interpolation between the k-points) on 16 vCPUs (Intel Xeon).", "Together these used 8.1 vCPU-hours."]}}